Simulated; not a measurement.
{"formula": "SrBi5O9", "space_group": "P1", "property": "electric field gradients and quadrupole couplings", "method": {"name": "r²SCAN+rVV10", "program": "dft", "known_error": "In our tests on 74 crystals, 83 quadrupole couplings of various elements lay typically 10% from the measured ones, and within 25% four times in five, though small ones can be far off."}, "notes": ["The gradients are for atoms at rest. Vzz is the tensor's principal value of largest size. A coupling is the size of eQVzz/h, for the isotope's tabulated quadrupole moment Q (Stone, IAEA, INDC(NDS)-0833, 2021, and for Bi arXiv:2503.19488). A site's number counts its element's sites in the structure's order. The gradients are calculated with harder PAW data than usual, which can change the gradients at elements other than Bi by about a tenth.", "Spin–orbit coupling is left out, which can move the gradients at and beside Bi. In our tests it moved some heavy elements' by next to nothing, and Bi's in Bi₂Se₃ by over half."], "caution": "Some of these results are doubtful; see the notes after them.", "values": {"sites": {"Sr": {"Vzz_1e21_V_per_m2": 3.23, "asymmetry": 0.6, "isotope": "87Sr", "quadrupole_coupling_size_MHz": 23.9, "highest_NQR_line_MHz": 3.86}, "Bi1": {"Vzz_1e21_V_per_m2": -55.4, "asymmetry": 0.45, "Vzz_axis": "at 35° to its shortest bond (to O)", "isotope": "209Bi", "quadrupole_coupling_size_MHz": 566, "highest_NQR_line_MHz": 92.7}, "Bi2": {"Vzz_1e21_V_per_m2": -47.2, "asymmetry": 0.46, "Vzz_axis": "at 29° to its shortest bond (to O)", "isotope": "209Bi", "quadrupole_coupling_size_MHz": 481, "highest_NQR_line_MHz": 78.8}, "Bi3": {"Vzz_1e21_V_per_m2": 15.3, "asymmetry": 0.58, "Vzz_axis": "at 90° to its shortest bond (to O)", "isotope": "209Bi", "quadrupole_coupling_size_MHz": 157, "highest_NQR_line_MHz": 25.4}, "Bi4": {"Vzz_1e21_V_per_m2": -28.6, "asymmetry": 0.21, "Vzz_axis": "towards a neighbouring O", "isotope": "209Bi", "quadrupole_coupling_size_MHz": 292, "highest_NQR_line_MHz": 48.5}, "Bi5": {"Vzz_1e21_V_per_m2": -38.8, "asymmetry": 1.0, "isotope": "209Bi", "quadrupole_coupling_size_MHz": 396, "highest_NQR_line_MHz": 60.4}, "O1": {"Vzz_1e21_V_per_m2": 6.87, "asymmetry": 0.52, "isotope": "17O", "quadrupole_coupling_size_MHz": 4.25, "highest_NQR_line_MHz": 1.22}, "O2": {"Vzz_1e21_V_per_m2": 13.2, "asymmetry": 0.45, "isotope": "17O", "quadrupole_coupling_size_MHz": 8.14, "highest_NQR_line_MHz": 2.35}, "O3": {"Vzz_1e21_V_per_m2": 8.86, "asymmetry": 0.76, "isotope": "17O", "quadrupole_coupling_size_MHz": 5.49, "highest_NQR_line_MHz": 1.51}, "O4": {"Vzz_1e21_V_per_m2": 7.11, "asymmetry": 0.38, "isotope": "17O", "quadrupole_coupling_size_MHz": 4.4, "highest_NQR_line_MHz": 1.29}, "O5": {"Vzz_1e21_V_per_m2": 10.3, "asymmetry": 0.09, "isotope": "17O", "quadrupole_coupling_size_MHz": 6.37, "highest_NQR_line_MHz": 1.91}, "O6": {"Vzz_1e21_V_per_m2": -4.11, "asymmetry": 0.76, "isotope": "17O", "quadrupole_coupling_size_MHz": 2.54, "highest_NQR_line_MHz": 0.7}, "O7": {"Vzz_1e21_V_per_m2": 6.67, "asymmetry": 0.79, "isotope": "17O", "quadrupole_coupling_size_MHz": 4.13, "highest_NQR_line_MHz": 1.13}, "O8": {"Vzz_1e21_V_per_m2": 8.94, "asymmetry": 0.75, "isotope": "17O", "quadrupole_coupling_size_MHz": 5.53, "highest_NQR_line_MHz": 1.53}, "O9": {"Vzz_1e21_V_per_m2": 5.22, "asymmetry": 0.95, "isotope": "17O", "quadrupole_coupling_size_MHz": 3.23, "highest_NQR_line_MHz": 0.862}}}, "structure": {"cell": {"a": 3.94, "b": 6.837, "c": 9.529, "alpha": 89.96, "beta": 87.7, "gamma": 91.51}, "sites": [["Sr", "1a", 0, 0, 0], ["Bi", "1a", 0.0285, 0.362, 0.6452], ["Bi", "1a", 0.4905, 0.1686, 0.3195], ["Bi", "1a", 0.4959, 0.4827, 0.9626], ["Bi", "1a", 0.5826, 0.8376, 0.6561], ["Bi", "1a", 1.103, 0.6703, 0.3042], ["O", "1a", 0.0665, 0.3149, 0.8639], ["O", "1a", 0.0907, 0.7849, 0.5765], ["O", "1a", -0.1138, 0.9654, 0.2768], ["O", "1a", 0.4823, 0.2062, 0.1018], ["O", "1a", 0.5155, 0.8702, 0.8682], ["O", "1a", 0.5918, 0.5206, 0.7177], ["O", "1a", 0.6276, 0.144, 0.6069], ["O", "1a", 0.6962, 0.4678, 0.3482], ["O", "1a", 1.0702, 0.6408, 0.0854]], "relaxed_in": "r²SCAN+rVV10", "starting_structure": "a calculated one from the Materials Project"}, "ground_state": {"method": "r²SCAN+rVV10", "program": "dft", "energy_above_hull_meV_per_atom": 91, "magnetic_order": "none"}, "notes_on_the_results": {"notes": ["By Löwdin's projections, Bi1's p orbital along the axis of Vzz holds 0.69 electrons, and the two across it 0.53 each on average; Bi2's p orbital along the axis of Vzz holds 0.67 electrons, and the two across it 0.56 each on average; Bi5's p orbital along the axis of Vzz holds 0.66 electrons, and the two across it 0.56 each on average. These counts move charge from anions to cations, so they compare only between sites with like neighbours, and to about 0.03 electron. In our tests an imbalance of under 0.2 electron followed the gradient poorly.", "At Sr, O1, O2, O3, O4, O5, O6, O7, O8 and O9, a coarser mesh of k-points may change the gradient by up to a quarter, or by 0.04 × 10²¹ V/m² where it is small.", "Where the asymmetry is near 1, Vzz's sign and axis say little.", "The remaining notes are on the crystal's structure and ground state.", "The crystal's relaxation moved far from the starting structure.", "Started from a learned potential's guess instead, DFT relaxes the crystal into another form, with space group P1 and 16.86 Å³ per atom, which is 10 meV per atom lower, and which the energy above the hull doesn't count."]}, "run_times": {"this_property": ["r²SCAN+rVV10 single point with electric field gradients, 2 runs (15 atoms, 800 eV cutoff): 2.1 min (360 k-points) and 4.6 min (770 k-points) on 16 vCPUs (AMD EPYC).", "r²SCAN+rVV10 single point (15 atoms, 360 k-points): 50 s on 16 vCPUs (AMD EPYC).", "Together these used 2.0 vCPU-hours."]}}